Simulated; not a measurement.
{"film": "amorphous InGaZnO₄ (cooled at 3 K/ps)", "defect": "one F in place of an O", "series": "F atoms in place of O in amorphous InGaZnO₄ (cooled at 3 K/ps), from site to site", "method": "Plane-wave PAW DFT in our DFT code, at the one k-point (¼, ¼, ¼) and at the film's own fixed lattice. r²SCAN found the structures, with the middle of a smooth cutoff at 330 eV in the searches and then at 540 eV. HSE06, DD-PBE0 and HISS are single points at those structures, at 510 eV. DD-PBE0 has 1/ε∞ = 0.275 of exact exchange, by the film's calculated ε∞, and HISS is a double range-separated hybrid. An even number of electrons was relaxed without spin, and then tested for a lower magnetic state in r²SCAN, but not in the hybrids. \"HSE06, relaxed\" is no single point, but has each structure converged again in HSE06. At each charge DFT relaxed starting structures about the site. Where a first round of those gave a form of the wanted sort, with an even number of electrons, a learned potential proposed more. The lowest form of that sort was taken, which needn't be the lowest in the cell. Where hops were searched, it then settled, step by step, into any lower minimum that it reaches with its charge kept, either over less than 0.2 eV or, if that minimum is no hop away, by a way no higher than its lowest hop. The film wasn't annealed about it. At +1 it's the ion F⁻ at the chosen O's site, or within 2.5 Å of it. At −1, r²SCAN searched for a form that traps two further electrons on metals, of which one lies within 4.2 Å of that site or of the ion. Where there is none, or the level (+1/−1) lies over the conduction edge, it's a shallow donor as far as this search shows, and any such trap is at most metastable. Its starts had the ion at or beside its site, so that form and level are for an ion that has had no time to diffuse away. Parting into a neutral vacancy and a distant ion is often lower, and is estimated apart, where both were calculated. That adds the vacancy's formation energy to that of the added ion that is its cell's lowest in r²SCAN, with no interaction or barrier. Charge 0 wasn't searched, since all three traps of one electron that we tested gave it to the band in a larger cell. A formation energy has the Fermi level at the same method's conduction edge, counts F from ½F₂ and O from ½O₂ at rest, and has Kumagai and Oba's correction for a charge's images. A level (q/q′) is the Fermi level at which those charges' lowest forms tie. Unless they say otherwise, levels are counted from the same method's conduction edge in the perfect cell, with its atoms at rest, so a positive one is in the band. The valence edge is that cell's highest filled level, and a level under it means that the holes would rather be in the band. Two charges' forms may lie at different places, and what is calculated from both then includes the energy of that move. The edges are from a 2×2×2 mesh through Γ. Electrons that spread over more than a quarter of the atoms are the band's, and give no value. Atoms' charges and spins, lengths and harmonic wavenumbers are r²SCAN's, the last with all but the defect's own atoms held. A free energy adds the ideal gases, those atoms' modes and an O₂'s spin states, less the chosen O's three modes for each O of the film that those atoms include or replace, and no other change in the film's vibrations or edges. To see whether the glass itself had relaxed, each of r²SCAN's forms was undone and relaxed, which can miss a gain. A form one hop away wasn't, and may include one. It's the end of a hop that was recorded, and others may end lower. In, Ga and Zn count as bonded to O, F or N within 2.65, 2.35 and 2.5 Å, and to Cl within 0.35 more. Two anions are bonded within 2.1 Å, or 2.3 with Cl. A metal's count of O leaves out an added O₂. Its bond to O is broken or made if it passes that length by 0.15 Å on both sides. Coordinates are in Å from the middle of the defect's anions, or from the O that has most of a lone hole, as are a form's distances to the chosen site and to other forms. The film's change leaves out any atom that is added or taken out, with its bonds.", "film's_making": "The film is modelled by 8 cubic, periodic and stoichiometric cells of 168 atoms, with no surface and no hydrogen of their own. A learned potential cooled each from a melt, at 3 K/ps from 1,900 to 700 K, at no pressure. r²SCAN relaxed the cells to zero pressure, though a cube keeps a shear stress of about 1 GPa, and aged them: it put a vacancy (neutral, and +2) or a proton at each O, or a hydride beside each metal atom, relaxed, undid that and relaxed again, and kept any form that was over 0.04 eV lower with no O–O or metal–metal bond. A wider search can still find lower ones. A sputtered or ALD film isn't made so, and its structure may differ.", "known_errors": "At 30 sites of ten such defects in three compositions, r²SCAN's search was repeated with up to twice the starts and other random shakes. Of their 55 forms, 51 kept their energy within 0.05 eV. The other four differed by 0.3 to 0.5 eV (20 to 35% of r²SCAN's mean gap), two each way, so a search can miss a lower form. The two that fell were among the five traps beside F or Cl, so the level (+1/−1) may well be too high, there by 0.15 eV. In cells four times as large, relaxed again in r²SCAN at the lower cutoff and with no new search, 55 formation energies moved by 0.13 eV, and 39 levels by 0.12 (root mean squares; both about 9% of that gap). Those of charged added O, of two holes and of two trapped electrons moved by up to 0.5. At the same structures, 16 r²SCAN levels differed in VASP by 0.04 eV, and 47 formation energies by 0.08 (root mean squares; 3 and 6% of that gap). From each method's conduction edge, 27 two-electron levels of added O, and of N, F or Cl in an O's place, lay on average 0.60 eV higher in r²SCAN than in the RPA with G₀W₀'s edge, and 0.42 higher in HSE06 (20 and 14% of G₀W₀'s gap). DD-PBE0's and HISS's differed from the RPA's by 2 and 4% of it (root mean squares).", "lab_check": "No energy or level of this defect in an amorphous film was compared with a measurement, so those and their trends with composition are unchecked. In crystals, the enthalpies of making ZnF₂ and GaF₃ from their metals' oxides and F₂, with O₂ given off, were compared with measured ones, at 298 K and with r²SCAN's harmonic modes. HSE06's were 2.5% off (0.05 eV for each F; a root mean square), within our bar of 0.2 eV, r²SCAN's and DD-PBE0's 3%, and HISS's 6%. In crystalline In₂O₃ and ZnO, r²SCAN's search found no form that traps further electrons. That agrees with measured films of In₂O₃ and (Mg,Zn)O, in which F is a shallow donor, though most of their F gives no carrier. HSE06's gap of amorphous InGaZnO₄ is 21% under measured ones, and DD-PBE0's and HISS's are 8 to 9% over.", "cell": {"atoms": "In24 Ga24 Zn24 O96", "side_Å": 12.95, "film's_density_g/cm³": 5.88}, "site": "cell 2, site 92 (In2Zn), an O that was chosen at random, apart from its cell's others", "that_O_in_the_perfect_film": {"its_metals_(and_how_many_O_each_has)": "Zn at 1.99 Å (4 O), In at 2.03 Å (4 O), In at 2.05 Å (6 O)", "Bader_charge_e": -1.27, "electron's_potential_energy_over_the_mean_at_O_eV": 0.47, "atoms_within_3.5_Å_of_it_xyz": "O 0.00 0.00 0.00; Zn -0.22 1.97 0.23; In 0.20 -0.74 -1.88; In -1.12 -0.53 1.63; O 0.11 1.66 2.16; O 1.20 1.09 -2.21; O -2.45 -1.74 0.43; Ga 2.47 1.50 -0.95; O -2.74 0.89 1.15; O 3.15 0.18 0.25; O 0.40 -1.04 3.00; O 1.97 -1.80 -1.78; O -1.73 2.71 -0.75; O 1.59 2.93 -0.07; Zn 1.48 0.58 2.95; Ga 3.00 -1.65 -0.29"}, "cell's_gap_eV": {"r²SCAN": 1.56, "HSE06": 2.73, "DD-PBE0": 3.67, "HISS": 3.66, "HSE06, relaxed": 2.78}, "calculated_static_permittivity_in_the_correction": 12.8, "charges": [{"charge": "+1", "starting_structures": "26", "it_is": "a fluoride ion", "its_anions": [{"atom": "F", "its_metals_(and_how_many_O_each_has)": "In at 2.10 Å (3 O), In at 2.17 Å (5 O)", "Bader_charge_e": -0.78}], "from_the_chosen_site_Å": 1.22, "film's_change": {"furthest_move": "Zn by 1.36 Å", "move_over_0.5_Å": "1 Zn, 1 In, 2 O and 1 Ga", "bonds_broken": "1 In–O, 1 Ga–O and 1 Zn–O", "bonds_made": "1 In–O, 2 Ga–O and 3 Zn–O"}, "atoms_within_3.5_Å_xyz": "F 0.00 0.00 0.00; In -0.47 -0.68 -1.93; In -1.58 0.55 1.38; O -0.07 -0.07 2.71; Ga 2.58 -0.70 -0.65; O 1.56 -0.82 -2.14; O -2.74 -0.47 -0.12; O 0.19 1.99 -1.97; O -0.36 2.49 1.58; Zn 1.11 -1.48 2.33; O 2.76 1.15 -0.19; O -1.25 -2.54 -1.10; O 2.39 -1.78 0.79; Zn -0.64 3.04 -0.31; Zn 0.99 1.55 2.69; Ga 1.90 2.40 -1.34", "its_own_atoms'_wavenumbers_cm⁻¹": [426, 288, 158], "formation_energy_eV": {"r²SCAN": -1.33, "HSE06": -1.0, "DD-PBE0": -0.58, "HISS": -0.45, "HSE06, relaxed": -1.0}, "of_which_the_images'_correction_in_r²SCAN_eV": 0.14, "to_add_for_a_free_energy_eV": {"against": "1 bar of F₂ and 0.2 bar of O₂", "100 °C": -0.06}}, {"charge": "−1", "starting_structures": "43, of which 25 shared their charge with a band, or had no bond to hold it", "it_is": "a fluoride ion, with two electrons trapped near it", "its_anions": [{"atom": "F", "its_metals_(and_how_many_O_each_has)": "Zn at 2.07 Å (3 O), Ga at 2.20 Å (4 O), In at 2.44 Å (4 O)", "Bader_charge_e": -0.83}], "trapped_electrons": {"of_the_highest_filled_level": "In with 3 O has 23% (and gains 0.62 e), In with 4 O has 16% (and gains 0.43 e)", "closest_of_those_metals": "In–In at 2.94 Å, against 3.76 in the perfect film"}, "from_the_chosen_site_Å": 3.09, "film's_change": {"furthest_move": "O by 1.34 Å", "move_over_0.5_Å": "2 O and 1 In", "bonds_broken": "1 Zn–O", "bonds_made": "2 Zn–O"}, "atoms_within_3.5_Å_xyz": "F 0.00 0.00 0.00; Zn 1.59 -1.33 0.07; Ga -2.09 -0.59 -0.40; In -0.89 2.24 0.41; O -1.34 -0.78 -2.09; Zn 1.66 0.45 1.99; O -2.09 -0.76 1.47; O 1.18 -1.47 1.96; O 0.53 1.93 1.98; O 2.83 0.26 0.21; O -2.62 1.17 -0.35; Zn -0.73 -1.96 2.12; In 0.11 2.02 -2.34; O 1.52 -2.45 -1.39; O -1.02 -3.11 0.58; In -0.28 -2.50 -2.39", "its_own_atoms'_wavenumbers_cm⁻¹": [309, 237, 200], "trapped_electrons'_Kohn–Sham_level_from_the_conduction_edge_eV": {"r²SCAN": -0.67, "HSE06": -1.3, "DD-PBE0": -2.14, "HISS": -1.83, "HSE06, relaxed": -1.32}, "formation_energy_eV": {"r²SCAN": 0.39, "HSE06": 0.25, "DD-PBE0": -0.12, "HISS": 0.16, "HSE06, relaxed": 0.23}, "of_which_the_images'_correction_in_r²SCAN_eV": 0.07, "to_add_for_a_free_energy_eV": {"against": "1 bar of F₂ and 0.2 bar of O₂", "100 °C": -0.07}}], "between_the_charges'_forms_in_r²SCAN_Å": {"+1 and −1": 2.1}, "levels_from_the_conduction_edge_eV": {"(+1/−1)": {"r²SCAN": 0.86, "HSE06": 0.62, "DD-PBE0": 0.23, "HISS": 0.3, "HSE06, relaxed": 0.62}}, "stablest_of_these_charges_at_the_conduction_edge,_before_any_hop": {"r²SCAN": "+1", "HSE06": "+1", "DD-PBE0": "+1", "HISS": "+1", "HSE06, relaxed": "+1"}, "those_methods_agree_on_it": true, "formation_energy_of_this_site's_bare_vacancy,_before_any_settling_elsewhere,_by_charge_eV": {"+2": {"r²SCAN": 3.29, "HSE06": 3.62, "DD-PBE0": 4.47, "HISS": 4.76, "HSE06, relaxed": 3.67}, "0": {"r²SCAN": 2.86, "HSE06": 2.74, "DD-PBE0": 2.82, "HISS": 3.3, "HSE06, relaxed": 2.74}}, "energy_of_filling_it_from_½F₂,_with_electrons_at_the_conduction_edge_eV": {"from charge 0 to +1": {"r²SCAN": -4.19, "HSE06": -3.73, "DD-PBE0": -3.39, "HISS": -3.75, "HSE06, relaxed": -3.74}, "from charge +2 to +1": {"r²SCAN": -4.62, "HSE06": -4.62, "DD-PBE0": -5.05, "HISS": -5.22, "HSE06, relaxed": -4.67}}, "if_it_parts_into_that_vacancy_and_a_distant_ion": {"added_ions_compared_in_this_cell": 2, "formation_energy_of_the_lowest_at_−1_eV": {"r²SCAN": -3.23, "HSE06": -3.17, "DD-PBE0": -3.61, "HISS": -3.73, "HSE06, relaxed": -3.2}, "its_sum_with_the_neutral_vacancy's_eV": {"r²SCAN": -0.37, "HSE06": -0.44, "DD-PBE0": -0.79, "HISS": -0.43, "HSE06, relaxed": -0.46}, "that_sum_over_the_searched_form_at_−1_eV": {"r²SCAN": -0.75, "HSE06": -0.69, "DD-PBE0": -0.68, "HISS": -0.58, "HSE06, relaxed": -0.69}, "level_(+1/−1)_with_that_sum,_from_the_conduction_edge_eV": {"r²SCAN": 0.48, "HSE06": 0.28, "DD-PBE0": -0.11, "HISS": 0.01, "HSE06, relaxed": 0.27}}, "repeats": [{"method": "Exact exchange with RPA correlation in our DFT code, on r²SCAN's orbitals, with a screening cutoff of 200 eV and at the same k-point and structures. The program warns of so coarse a mesh, but in one InGaZnO₄ cell a 2×2×2 one moved a level and two barriers of vacancies or H by under 0.01 eV (about 1% of a barrier). The gap and the edge are G₀W₀'s, on r²SCAN, with a 2×2×2 mesh and a screening cutoff of 100 eV, and the images' correction is r²SCAN's.", "cell's_gap_eV": 3.28, "level_(+1/−1)_from_the_conduction_edge_eV": 0.25}], "notes": ["At charge −1 the ion lies 3.1 Å from its site, so that form may be better seen as an added ion near a neutral vacancy.", "In r²SCAN, HSE06, DD-PBE0, HISS and relaxed HSE06 it's a shallow donor here, unless the ion can leave its site behind, and this form at −1 is at most metastable."], "note_on_the_runs": "A run of rough relaxations has up to four, with the time of all and the steps of the longest.", "run_times": ["rough r²SCAN relaxations of a search, in our DFT code, 29 runs (168 atoms): 124 to 2,821 s each on 4 vCPUs (AMD EPYC, Intel Xeon).", "relaxations with a learned potential, and not DFT (168 atoms): 8 s on one shared H100.", "r²SCAN relaxation and single point, in our DFT code, 4 runs (168 atoms): 199 to 753 s each on 8 vCPUs (AMD EPYC, Intel Xeon).", "single points in HSE06, DD-PBE0, HISS, with the search for lower states, in our DFT code, 2 runs (168 atoms): 49 to 51 s each on one H100.", "HSE06 relaxation and single point, in our DFT code, 2 runs (168 atoms): 29 s each on one H100.", "r²SCAN force constants by finite differences, in our DFT code, 3 runs (168 atoms): 221 to 1,027 s each on 8 vCPUs (AMD EPYC, Intel Xeon).", "the molecule F₂ in each method, with its modes, in our DFT code (2 atoms): 213 s on 8 vCPUs (Intel Xeon).", "the molecule O₂ in each method, in our DFT code (2 atoms): 256 s on 8 vCPUs (AMD EPYC).", "single point with r²SCAN, then GW, in our DFT code (168 atoms): 41 s on one H100.", "single point with r²SCAN, then the RPA, in our DFT code, 2 runs (168 atoms): 97 to 98 s each on one H100.", "rough r²SCAN relaxations of a search, in our DFT code (168 atoms): 53 s on 8 vCPUs (AMD EPYC).", "single points in HSE06, DD-PBE0, HISS, with the search for lower states, in our DFT code (168 atoms): 37 s on one H200.", "HSE06 relaxation and single point, in our DFT code (168 atoms): 25 s on one H200.", "single points in r²SCAN, HSE06, DD-PBE0, HISS, with the search for lower states, in our DFT code (168 atoms): 119 s on one H200.", "single points in HSE06, with the search for lower states, in our DFT code (168 atoms): 41 s on one H200."]}